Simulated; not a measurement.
{"material": "amorphous AlNbO₄ on monolayer WS₂", "family": "amorphous insulators on monolayer channels", "design": {"channel": "WS2", "host": "Al", "guest": "Nb", "share": 0.5, "nitrogen": 0}, "what": "one periodic stack of amorphous AlNbO₄ and monolayer WS₂, with two interfaces", "formula": "Al20Nb20W12H8O84S24", "method": "A stack is periodic, with one perfect trigonal prismatic sheet of 12 formula units between the two faces of a film of the insulator. The film was melted and quenched alone by the learned potential PET-MAD, with every mass set to 25 u, and four hydrogens on each face, which extra anions balance (two H₂O in an oxide). Restraints kept it within 21 Å, the anions apart, and each hydrogen on an anion near its face. That potential, with D3's dispersion, laid the sheet on the film and set the stack's height. Then r²SCAN+rVV10 relaxed its atoms for up to about eight steps at Γ, and r²SCAN at one other k-point lined up the sheet and the film's middle by the potentials at their atoms. The insulator's edges are medians over 6 cells of the glass alone, which PET-MAD quenched and r²SCAN relaxed. They are from PBE0 with 1/ε∞ of exact exchange, in one snapshot of PET-MAD's zero-point and 300 K vibrations. The sheet is cut from the 2H crystal, as r²SCAN+rVV10 relaxes that. Its edges are the free sheet's in HSE06, each moved as spin–orbit coupling moves r²SCAN's. The code is our DFT code, but for the crystal, the spin–orbit shifts and the glass's ε∞, which are VASP's.", "check_against_measurements": {"summary": "This method failed its check, against 20 barriers for holes by photoemission on MoS₂ and WS₂ of one or more layers. A change of insulator was 1.31 eV off (root mean square), where 0.5 was allowed and predicting no change gives 1.28. The values were 1.0 eV off, and the worst, one each of TiO₂ and ZnO, 2.5 eV. Three changes of channel on silica were 0.95 eV off, against 0.57. Six conduction edges by internal photoemission were from 0.4 eV too low to 1.4 eV too high. These figures are from before hydrogen was tethered to the anions in the melt. The channel's gap, which the barrier for electrons subtracts, is unchecked, as are the density, the permittivity and the bonds.", "properties": {}}, "caveats": ["The barriers rest on the dipoles of the film's faces, which the potential and the assumed amount of hydrogen set, and the standard errors leave that out. The potential feels no long-range field, and nothing keeps a film unpolarised. So a stack's barriers are for the film's middle, between faces whose own can differ by 2 eV. An insulator that is grown on a sheet may meet it quite differently, and its screening of the sheet's gap isn't included.", "A stack has a gap if r²SCAN gives it over 0.3 eV at its one k-point. The others are averaged in, and the mean is unsound if they are the majority.", "By our own rule, a cell is partly crystallised if its cations' strongest Bragg peak is over half a perfect crystal's. Glassy ones have 0.15 to 0.4 of it, and some lie between.", "The hybrid's gaps of these glasses can miss those of real films by about 2 eV either way. Silica's is 9.9 eV against a measured 8.9 (Afanas'ev and Stesmans, 2000).", "The quick quench leaves defects in some films, such as molecules of water, or silicon with under four anions."], "against_photoemission": "This very pair wasn't compared. In the check's Al₂O₃ on monolayer WS₂, the barrier for holes is 0.32 eV above one group's measured value. This design may miss by another amount.", "this_stack": {"electron_barrier_ev": 0.242, "hole_barrier_ev": 3.536, "r2scan_gap_at_one_k_point_ev": 1.549}, "mean_of_all_stacks": {"electron_barrier_ev": 0.404, "hole_barrier_ev": 3.374, "percent_with_a_gap": 100.0}, "partly_crystallised": false, "strongest_bragg_peak_of_the_cations": 0.288, "closest_pair_across_without_hydrogen": {"atoms": "S–O", "angstrom": 2.84}, "hydrogens_on_no_anion": 0, "oxygens_with_two_or_more_hydrogens": 2, "quench_ps": 14.4, "structure_from_learned_potential": {"lattice_angstrom": [[10.97, 0.0, 0.0], [-5.485, 9.5, 0.0], [0.0, 0.0, 26.229]], "sites_fractional": [["W", 0.1467, 0.6509, 0.0582], ["S", 0.8132, 0.3176, 0.9982], ["S", 0.8143, 0.3169, 0.1176], ["W", 0.3133, 0.9843, 0.0584], ["S", 0.98, 0.6513, 0.9989], ["S", 0.98, 0.6497, 0.1181], ["W", 0.1463, 0.1505, 0.058], ["S", 0.8133, 0.8158, 0.9995], ["S", 0.8136, 0.8183, 0.1184], ["W", 0.3133, 0.4845, 0.0582], ["S", 0.9788, 0.1496, 0.9982], ["S", 0.9787, 0.1494, 0.1159], ["W", 0.4802, 0.8178, 0.0586], ["S", 0.147, 0.4844, 0.9983], ["S", 0.1459, 0.4835, 0.1172], ["W", 0.4801, 0.3176, 0.0582], ["S", 0.1456, 0.9832, 0.9996], ["S", 0.1468, 0.9851, 0.1181], ["W", 0.6468, 0.6505, 0.0589], ["S", 0.313, 0.3176, 0.9986], ["S", 0.3121, 0.3176, 0.1175], ["W", 0.8119, 0.9823, 0.0578], ["S", 0.4807, 0.6514, 0.999], ["S", 0.4792, 0.6506, 0.1181], ["W", 0.6471, 0.1512, 0.0578], ["S", 0.3138, 0.8184, 0.9989], ["S", 0.3131, 0.8178, 0.118], ["W", 0.8134, 0.4836, 0.0583], ["S", 0.4794, 0.1503, 0.9986], ["S", 0.4808, 0.1514, 0.1176], ["W", 0.9795, 0.8164, 0.059], ["S", 0.6471, 0.4845, 0.9988], ["S", 0.6466, 0.4834, 0.118], ["W", 0.9795, 0.3175, 0.0576], ["S", 0.6459, 0.9835, 0.9985], ["S", 0.6477, 0.9856, 0.1177], ["Nb", 0.9805, 0.6286, 0.2967], ["O", 0.7295, 0.1397, 0.8924], ["O", 0.5258, 0.4557, 0.6718], ["Nb", 0.4742, 0.3453, 0.4331], ["O", 0.3595, 0.434, 0.3748], ["O", 0.895, 0.5087, 0.4637], ["O", 0.4974, 0.3301, 0.5016], ["O", 0.8562, 0.2826, 0.4127], ["Nb", 0.3563, 0.3284, 0.7073], ["Al", 0.94, 0.6281, 0.5164], ["O", 0.262, 0.1995, 0.4549], ["Al", 0.1629, 0.4911, 0.6762], ["O", 0.3823, 0.6918, 0.3257], ["O", 0.9916, 0.1203, 0.5998], ["O", 0.933, 0.982, 0.4427], ["Nb", 0.7504, 0.7511, 0.3404], ["O", 0.3721, 0.1482, 0.7021], ["Nb", 0.429, 0.0449, 0.7445], ["O", 0.4166, 0.8791, 0.7129], ["O", 0.7816, 0.6314, 0.6355], ["O", 0.1374, 0.9142, 0.4527], ["Al", 0.1552, 0.2707, 0.6023], ["Nb", 0.0504, 0.2796, 0.7736], ["Nb", 0.1684, 0.8591, 0.8227], ["O", 0.8542, 0.4143, 0.6659], ["O", 0.4895, 0.1912, 0.4148], ["O", 0.9404, 0.5304, 0.5707], ["Nb", 0.582, 0.8377, 0.7503], ["O", 0.0651, 0.8051, 0.2376], ["Nb", 0.2492, 0.464, 0.4229], ["Al", 0.8575, 0.5706, 0.6802], ["Nb", 0.6521, 0.4456, 0.7939], ["Al", 0.394, 0.5364, 0.3142], ["O", 0.4673, 0.3716, 0.7709], ["O", 0.4404, 0.6942, 0.7853], ["O", 0.0226, 0.7111, 0.6882], ["O", 0.8332, 0.9288, 0.3138], ["O", 0.6461, 0.4775, 0.4066], ["Nb", 0.8921, 0.3024, 0.482], ["O", 0.6337, 0.0232, 0.4258], ["O", 0.2689, 0.3333, 0.549], ["Al", 0.2558, 0.6181, 0.7883], ["O", 0.0426, 0.9594, 0.8053], ["O", 0.023, 0.3157, 0.7003], ["O", 0.7728, 0.0433, 0.707], ["O", 0.7322, 0.8484, 0.6141], ["O", 0.3994, 0.4948, 0.4696], ["O", 0.5241, 0.9521, 0.5695], ["O", 0.7641, 0.5294, 0.7389], ["O", 0.9173, 0.1488, 0.8201], ["O", 0.1027, 0.114, 0.3595], ["Al", 0.098, 0.1293, 0.4233], ["Nb", 0.2825, 0.7326, 0.3698], ["Al", 0.4467, 0.8259, 0.5201], ["Al", 0.3201, 0.0964, 0.6242], ["O", 0.1823, 0.924, 0.8899], ["O", 0.0566, 0.0713, 0.2514], ["O", 0.5216, 0.5798, 0.5778], ["O", 0.0703, 0.4327, 0.5122], ["O", 0.8838, 0.7196, 0.3917], ["O", 0.7243, 0.2588, 0.5227], ["Al", 0.3846, 0.5191, 0.535], ["O", 0.0204, 0.289, 0.2044], ["O", 0.5977, 0.8241, 0.4985], ["O", 0.1352, 0.738, 0.5301], ["O", 0.975, 0.7176, 0.821], ["O", 0.202, 0.8917, 0.7424], ["Nb", 0.1257, 0.5713, 0.57], ["Al", 0.3164, 0.2196, 0.519], ["Nb", 0.7399, 0.1639, 0.8275], ["O", 0.1341, 0.4178, 0.6112], ["O", 0.3674, 0.0444, 0.8087], ["O", 0.2023, 0.654, 0.636], ["Al", 0.0879, 0.3848, 0.2594], ["Al", 0.9581, 0.3642, 0.3591], ["Nb", 0.8024, 0.2482, 0.6995], ["O", 0.2202, 0.9238, 0.6469], ["O", 0.7676, 0.1557, 0.6258], ["O", 0.7333, 0.8426, 0.7846], ["O", 0.8359, 0.6672, 0.2917], ["O", 0.5794, 0.6254, 0.3118], ["Al", 0.8274, 0.5387, 0.4071], ["O", 0.5046, 0.1811, 0.6095], ["O", 0.1297, 0.7455, 0.337], ["O", 0.1867, 0.6126, 0.7276], ["O", 0.1218, 0.1486, 0.8882], ["O", 0.0272, 0.5129, 0.2602], ["O", 0.3921, 0.9336, 0.4847], ["O", 0.2593, 0.2202, 0.6393], ["O", 0.3857, 0.9223, 0.3761], ["O", 0.8751, 0.7339, 0.5002], ["Al", 0.9569, 0.8335, 0.4469], ["O", 0.8687, 0.3043, 0.7687], ["O", 0.8846, 0.4817, 0.3505], ["O", 0.1333, 0.4995, 0.372], ["O", 0.6209, 0.1929, 0.7211], ["O", 0.0907, 0.2905, 0.4373], ["O", 0.9681, 0.9501, 0.6845], ["Nb", 0.8578, 0.0051, 0.6474], ["Al", 0.2186, 0.7673, 0.6896], ["O", 0.299, 0.4573, 0.6939], ["O", 0.2621, 0.4408, 0.2724], ["Nb", 0.6186, 0.6367, 0.6379], ["O", 0.164, 0.4418, 0.8085], ["O", 0.3297, 0.6493, 0.5401], ["Al", 0.086, 0.8922, 0.6924], ["O", 0.1772, 0.2238, 0.7521], ["O", 0.6758, 0.3057, 0.826], ["Al", 0.226, 0.9142, 0.5067], ["O", 0.5788, 0.7323, 0.6933], ["O", 0.8451, 0.1176, 0.4955], ["O", 0.6876, 0.7997, 0.4013], ["O", 0.27, 0.0615, 0.5512], ["O", 0.9771, 0.2602, 0.3112], ["O", 0.594, 0.0053, 0.7909], ["O", 0.3075, 0.666, 0.434], ["O", 0.235, 0.736, 0.8268], ["Nb", 0.729, 0.9418, 0.4528], ["Nb", 0.6319, 0.1416, 0.5797], ["Nb", 0.8487, 0.7969, 0.8292], ["O", 0.6923, 0.5952, 0.8363], ["Al", 0.9943, 0.0978, 0.3104], ["O", 0.852, 0.8598, 0.8891], ["Al", 0.4765, 0.0289, 0.4269], ["H", 0.008, 0.1958, 0.2075], ["H", 0.0548, 0.8888, 0.2431], ["H", 0.1485, 0.8347, 0.2172], ["H", 0.1521, 0.1427, 0.244], ["H", 0.1561, 0.9942, 0.8987], ["H", 0.1787, 0.2334, 0.9074], ["H", 0.0798, 0.055, 0.8172], ["H", 0.0275, 0.1349, 0.8883]]}, "structure_after_r2scan": {"lattice_angstrom": [[10.97, 0.0, 0.0], [-5.485, 9.5, 0.0], [0.0, 0.0, 26.229]], "sites_fractional": [["W", 0.0948, 0.6367, 0.0523], ["S", 0.7623, 0.3048, 0.9926], ["S", 0.7628, 0.3037, 0.1125], ["W", 0.262, 0.9707, 0.0526], ["S", 0.9282, 0.637, 0.9925], ["S", 0.9287, 0.6368, 0.1125], ["W", 0.095, 0.1368, 0.0527], ["S", 0.7608, 0.8013, 0.9926], ["S", 0.7617, 0.8037, 0.1125], ["W", 0.2614, 0.4708, 0.0529], ["S", 0.9293, 0.1371, 0.9922], ["S", 0.9264, 0.1352, 0.1112], ["W", 0.4283, 0.8036, 0.0528], ["S", 0.0955, 0.4706, 0.9924], ["S", 0.0944, 0.4706, 0.1123], ["W", 0.4292, 0.304, 0.0527], ["S", 0.0943, 0.9699, 0.9932], ["S", 0.0951, 0.9701, 0.1126], ["W", 0.595, 0.6364, 0.0529], ["S", 0.2623, 0.3045, 0.9932], ["S", 0.2619, 0.3036, 0.1125], ["W", 0.7615, 0.9691, 0.0517], ["S", 0.4285, 0.637, 0.993], ["S", 0.4283, 0.6369, 0.1127], ["W", 0.5959, 0.1374, 0.0523], ["S", 0.2619, 0.8039, 0.9928], ["S", 0.2607, 0.8033, 0.1126], ["W", 0.7622, 0.4704, 0.0527], ["S", 0.4287, 0.1373, 0.9926], ["S", 0.4293, 0.1372, 0.1123], ["W", 0.928, 0.8031, 0.0527], ["S", 0.5957, 0.4704, 0.9928], ["S", 0.5956, 0.47, 0.1127], ["W", 0.9287, 0.3039, 0.0523], ["S", 0.5942, 0.9694, 0.9925], ["S", 0.5963, 0.9707, 0.112], ["Nb", 0.9943, 0.6219, 0.2943], ["O", 0.7494, 0.1435, 0.8913], ["O", 0.5379, 0.4674, 0.6751], ["Nb", 0.4867, 0.3466, 0.4335], ["O", 0.3695, 0.4263, 0.3799], ["O", 0.9159, 0.5119, 0.4633], ["O", 0.5135, 0.3337, 0.5021], ["O", 0.8678, 0.2792, 0.4132], ["Nb", 0.3713, 0.3358, 0.711], ["Al", 0.9507, 0.6258, 0.5173], ["O", 0.2758, 0.2123, 0.459], ["Al", 0.1762, 0.5001, 0.6795], ["O", 0.3946, 0.6837, 0.3306], ["O", 0.0074, 0.1356, 0.5997], ["O", 0.933, 0.9789, 0.4475], ["Nb", 0.7629, 0.7458, 0.3427], ["O", 0.3952, 0.1595, 0.7032], ["Nb", 0.4531, 0.0546, 0.747], ["O", 0.4355, 0.889, 0.7126], ["O", 0.7988, 0.6394, 0.6402], ["O", 0.1404, 0.9356, 0.4573], ["Al", 0.1733, 0.2805, 0.6052], ["Nb", 0.0681, 0.2878, 0.7762], ["Nb", 0.1865, 0.8696, 0.8248], ["O", 0.8847, 0.4352, 0.6712], ["O", 0.4898, 0.1866, 0.4149], ["O", 0.9528, 0.5304, 0.5716], ["Nb", 0.5965, 0.8437, 0.7503], ["O", 0.0775, 0.7941, 0.2368], ["Nb", 0.2534, 0.451, 0.4287], ["Al", 0.8744, 0.5839, 0.6868], ["Nb", 0.664, 0.4517, 0.7991], ["Al", 0.405, 0.5281, 0.3186], ["O", 0.4806, 0.3769, 0.7745], ["O", 0.4553, 0.7012, 0.7858], ["O", 0.036, 0.7262, 0.6975], ["O", 0.8441, 0.9219, 0.3156], ["O", 0.6612, 0.4725, 0.407], ["Nb", 0.909, 0.3024, 0.482], ["O", 0.6369, 0.0221, 0.4255], ["O", 0.291, 0.3452, 0.5531], ["Al", 0.2714, 0.6268, 0.7911], ["O", 0.0528, 0.9496, 0.7918], ["O", 0.0382, 0.3199, 0.7024], ["O", 0.7857, 0.0533, 0.7059], ["O", 0.7547, 0.858, 0.615], ["O", 0.4121, 0.5003, 0.473], ["O", 0.5436, 0.966, 0.57], ["O", 0.7749, 0.5386, 0.744], ["O", 0.9291, 0.1498, 0.8177], ["O", 0.109, 0.1064, 0.3648], ["Al", 0.1081, 0.1148, 0.429], ["Nb", 0.2876, 0.7185, 0.373], ["Al", 0.4572, 0.8352, 0.523], ["Al", 0.3369, 0.1054, 0.6302], ["O", 0.2055, 0.9589, 0.8866], ["O", 0.0733, 0.06, 0.2561], ["O", 0.5422, 0.5889, 0.579], ["O", 0.0871, 0.4339, 0.5142], ["O", 0.8945, 0.7192, 0.3952], ["O", 0.7434, 0.272, 0.523], ["Al", 0.402, 0.5311, 0.538], ["O", 0.0416, 0.2806, 0.2042], ["O", 0.6007, 0.8232, 0.4992], ["O", 0.1447, 0.7422, 0.5309], ["O", 0.9944, 0.726, 0.8296], ["O", 0.2308, 0.902, 0.7459], ["Nb", 0.1387, 0.5754, 0.5723], ["Al", 0.335, 0.2295, 0.5226], ["Nb", 0.7557, 0.1711, 0.8272], ["O", 0.1562, 0.4299, 0.6142], ["O", 0.3929, 0.0617, 0.8098], ["O", 0.2065, 0.66, 0.6389], ["Al", 0.1012, 0.372, 0.2599], ["Al", 0.9688, 0.3581, 0.3586], ["Nb", 0.8223, 0.2617, 0.7013], ["O", 0.23, 0.932, 0.6519], ["O", 0.7863, 0.177, 0.6268], ["O", 0.7483, 0.8429, 0.7813], ["O", 0.8494, 0.6622, 0.2958], ["O", 0.5903, 0.617, 0.316], ["Al", 0.8437, 0.5373, 0.4068], ["O", 0.5192, 0.1914, 0.61], ["O", 0.1368, 0.7307, 0.338], ["O", 0.2024, 0.6233, 0.7303], ["O", 0.1561, 0.1738, 0.8769], ["O", 0.0394, 0.4994, 0.2622], ["O", 0.3959, 0.9365, 0.487], ["O", 0.2732, 0.2284, 0.6434], ["O", 0.381, 0.9081, 0.381], ["O", 0.8788, 0.7264, 0.5031], ["Al", 0.9572, 0.8312, 0.451], ["O", 0.8898, 0.3174, 0.7713], ["O", 0.8991, 0.4784, 0.3507], ["O", 0.1439, 0.4866, 0.3753], ["O", 0.6441, 0.211, 0.7248], ["O", 0.0918, 0.278, 0.4433], ["O", 0.9887, 0.9683, 0.6852], ["Nb", 0.8759, 0.0175, 0.6477], ["Al", 0.2321, 0.7786, 0.6926], ["O", 0.3083, 0.4617, 0.7001], ["O", 0.2739, 0.4318, 0.2768], ["Nb", 0.6361, 0.6463, 0.6397], ["O", 0.1795, 0.4504, 0.8117], ["O", 0.3436, 0.6587, 0.5444], ["Al", 0.1017, 0.9081, 0.7016], ["O", 0.191, 0.2243, 0.7551], ["O", 0.6923, 0.313, 0.8288], ["Al", 0.2312, 0.9218, 0.5094], ["O", 0.5862, 0.7419, 0.6909], ["O", 0.843, 0.1151, 0.4982], ["O", 0.6973, 0.7978, 0.4033], ["O", 0.2825, 0.0689, 0.5542], ["O", 0.9889, 0.2513, 0.3122], ["O", 0.6068, 0.0104, 0.7898], ["O", 0.3069, 0.6525, 0.4382], ["O", 0.2556, 0.7485, 0.8297], ["Nb", 0.7314, 0.94, 0.4532], ["Nb", 0.6495, 0.1561, 0.5799], ["Nb", 0.8645, 0.8012, 0.8288], ["O", 0.7075, 0.6037, 0.8411], ["Al", 0.008, 0.0901, 0.3132], ["O", 0.8838, 0.8915, 0.8838], ["Al", 0.4787, 0.0255, 0.4281], ["H", 0.025, 0.1859, 0.205], ["H", 0.0661, 0.8777, 0.2411], ["H", 0.143, 0.8117, 0.2093], ["H", 0.1689, 0.1299, 0.2481], ["H", 0.199, 0.0447, 0.8919], ["H", 0.2065, 0.2591, 0.8968], ["H", 0.0867, 0.0495, 0.7949], ["H", 0.0583, 0.1301, 0.8873]]}, "definitions": "The barrier for holes is the channel's valence edge less the insulator's, and that for electrons is the insulator's conduction edge less the channel's. By our own rule, the glass's valence edge passes over one filled level for every 20 anions, which in oxides usually puts it 0.2 to 0.7 eV under the highest, and with nitrogen can put it further. Its conduction edge passes over up to as many empty levels that are spread over fewer than ten atoms.", "run_times": ["r²SCAN and HSE06 on the channel in our DFT code, 2 runs (3 to 12 atoms): 22 to 28 s each on 16 vCPUs (AMD EPYC, Intel Xeon).", "melt, quench and vibrations of the glass with PET-MAD, 6 runs (108 atoms): 1,263 to 2,820 s each on 4 vCPUs (AMD EPYC, Intel Xeon).", "r²SCAN relaxation of the glass in our DFT code, 6 runs (108 atoms): 169 to 514 s each on 16 vCPUs (AMD EPYC, Intel Xeon).", "levels of the glass in our DFT code, once with HSE06 and twice with dielectric-dependent PBE0, 6 runs (108 atoms): 266 to 486 s each on 16 vCPUs (AMD EPYC, Intel Xeon).", "melt and quench of the film with PET-MAD, 16 runs (132 atoms): 2,175 to 5,385 s each on 4 vCPUs (AMD EPYC).", "relaxation of the sheet on the film with PET-MAD and D3, 16 runs (168 atoms): 297 to 723 s each on 4 vCPUs (AMD EPYC, Intel Xeon).", "r²SCAN+rVV10 relaxation of the stack in our DFT code, 16 runs (168 atoms): 68 to 136 s each on 16 vCPUs (AMD EPYC, Intel Xeon)."]}